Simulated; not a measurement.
{"formula": "Sr5Au2In", "space_group": "I4/mcm", "property": "optical response and colour of a metal", "method": {"name": "r²SCAN", "program": "dft", "known_error": "In our tests on 21 metals, its reflectance near 633 nm missed the measured one by 4 percentage points in the median, but by 19 to 28 in copper, TiN and AuAl₂, and in an earlier test by 38 in VN."}, "notes": ["The spectrum is that of independent particles, without local fields or spin–orbit coupling. The free electrons' damping isn't calculated, but taken as 0.1 eV. The transitions between bands are smeared by 0.1 eV, and their lifetimes, which would smooth peaks and dips, are left out.", "A reflectance is a flat surface's at normal incidence, and the colour is that of its mirror reflection in daylight. They and ε are means over polarisations. The film is free-standing and has that mean ε, and the sunlight is AM1.5G. The sphere is far smaller than the wavelength, and a value for a range is a mean over photon energy.", "r²SCAN puts the filled d bands of Au too high, so any transitions from them begin too low, in a true metal by some tenths of an eV.", "The lowest plasmon is taken as the first energy at which ε₁ rises through zero with an ε₂ under 2, or under 5 if that zero is sharp. The strongest peak of energy loss can lie far higher."], "values": {"unscreened_plasma_energy_of_free_electrons_eV": 2.24, "least_unscreened_plasma_energy_over_polarisations_eV": 2.01, "polarisation_of_plasmon_and_onset": "across c", "lowest_plasmon_eV": 3.31, "interband_onset_eV": null, "width_of_clear_window_above_plasmon_eV": 0.0, "reflectance_percent": {"450 nm": 63, "550 nm": 64, "633 nm": 59, "650 nm": 60}, "permittivity_at_633_nm": {"ε1": -6.8, "ε2": 12}, "interband_ε2": {"0.5 eV": 61, "0.75 eV": 36, "1 eV": 29, "1.25 eV": 21, "1.5 eV": 16, "2 eV": 12, "3 eV": 2.2, "5 eV": 3.9}, "plasmonic_quality_−ε1/ε2_at_633_nm": 0.56, "colour_CIELAB": {"L*": 84, "a*": -4, "b*": 0, "C*": 4}, "sunlight_absorbed_by_an_opaque_piece_percent": 38, "daylight_through_a_10_nm_film_percent": 40, "width_of_hyperbolic_range_eV": 0.0, "absorption_of_a_small_sphere_in_water_um2_per_um3": {"400 to 700 nm": 52, "700 to 1350 nm": 7.3}, "mean_interband_ε2_from_800_to_2500_nm": 30}, "structure": {"cell": {"a": 8.507, "c": 15.589}, "sites": [["Sr", "4c", 0, 0, 0], ["Sr", "16l", 0.1701, 0.6701, 0.1391], ["Au", "8h", 0.376, 0.876, 0], ["In", "4a", 0, 0, 0.25]], "relaxed_in": "r²SCAN", "starting_structure": "a calculated one from the Alexandria database"}, "ground_state": {"method": "r²SCAN", "program": "dft", "energy_above_hull_meV_per_atom": 0, "magnetic_order": "none"}, "notes_on_the_results": {"notes": ["The free electrons' plasma energy is 2.24 eV (2.3 across c and 2.0 along c). The plasmon is given for light polarised across c, where the crystal conducts best. With the transitions between bands, the lowest plasmon lies at 3.31 eV, where that polarisation's ε₁ rises through zero and ε₂, with the free electrons' part, is 1.9. By axis, the lowest plasmons are: 3.31 eV across c and none under 8 eV (a zero at 0.78 eV is too damped) along c.", "Up to 8 eV, the mean ε₂ of the transitions between bands has local peaks of 3.7 at 4.1 eV and 5.3 at 5.3 eV. For light polarised across c, the ε₂ of the transitions between bands is already over 1 at 0.3 eV, the lowest energy that is looked at, so no onset is given. It is over 1 at the plasmon, so no clear window, in which it would stay under 1, opens there.", "At 633 nm, depending on the polarisation, it reflects 61% across c and 56% along c, a contrast of 6 points by the unrounded values.", "Between 0.5 and 5 eV, a small sphere of it in water absorbs with its most prominent peak at 2.97 eV, where its cross-section for each volume is 131 μm² per μm³ and ε is −3.0 + 2.1i for the polarisation that absorbs most. The sphere's plasmon needs ε₁ near −3.5 and a small ε₂.", "From 3.44 eV to 3.66 eV, ε₁ is negative for one polarisation and positive for another, and that is the widest of several such stretches. But to count as hyperbolic it has to be larger in size than ε₂ in both, and no such range is 0.05 eV wide. Within that stretch it comes nearest at 3.55 eV, where ε is 0.38 + 3.5i across c and −0.31 + 3.0i along c."]}, "run_times": {"this_property": ["r²SCAN single point with independent-particle optics (16 atoms, 5×5×5 k-mesh, 303 bands, k·p interpolation between the k-points): 3.5 min on 4 vCPUs (AMD EPYC)."]}}